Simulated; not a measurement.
{"formula": "Zn2FeTa2O8", "space_group": "C2/c", "property": "magnetic ground state among collinear orders", "method": {"name": "r²SCAN+U (U = 2.5 eV on Fe)", "program": "dft", "known_error": "On oxides and halides with a U in our tests, it told rightly whether a magnet has a net moment or is an antiferromagnet in 158 of 184, missed measured ordered moments by 0.3 μB on average, and gave an order to 10 of 11 that really have none. Its competing phases and elements may have used any of our builds. Put on one zero, their energies agreed within 0.13 meV per atom in nine of ten, but about one magnetic run in fifty ended in another state."}, "notes": ["The moments are spins alone, and a site's is that within a sphere whose radius is about 0.4 of its atom's shortest bond.", "The values with spin–orbit coupling rest on a further run, with no atom moved and the spins started along c. All the others leave it out.", "In our tests on oxides, the gap in r²SCAN with a U missed measured ones by 0.5 eV on average, and was about as often too wide as too narrow."], "caution": "Some of these results are doubtful; see the notes after them.", "structure": {"cell": {"a": 19.196, "b": 5.923, "c": 5.203, "beta": 89.15}, "sites": [["Zn", "8f", 0.2204, 0.1527, 0.263], ["Fe", "4e", 0, 0.1481, 0.25], ["Ta", "8f", 0.1162, 0.3406, 0.7666], ["O", "8f", 0.0596, 0.1276, 0.9194], ["O", "8f", 0.0715, 0.3886, 0.4345], ["O", "8f", 0.1808, 0.3979, 0.0629], ["O", "8f", 0.1932, 0.1456, 0.6347]], "relaxed_in": "r²SCAN+U (U = 2.5 eV on Fe)", "starting_structure": "a calculated one from the Materials Project"}, "values": {"magnetic_order": "antiferromagnetic", "kind_of_order_is_decided_in_this_method": true, "net_moment_μB_per_formula_unit": 0.0, "site_moments_μB": {"Fe": [3.44, -3.44]}, "with_spin_orbit": {"sizes_of_spin_moments_μB": {"Fe": 3.44}}, "without_it_on_the_same_k_points": {"sizes_of_spin_moments_μB": {"Fe": 3.44}}, "list_of_orders": [{"order": "spins opposed in all of the Fe–Fe pairs at 3.14 Å, none at 4.91 Å and half at 9.98 Å", "energy_meV_per_magnetic_atom": -0.7}, {"order": "the ground state's order (spins opposed in all of the Fe–Fe pairs at 3.14 Å, all at 4.91 Å and all at 9.98 Å)", "energy_meV_per_magnetic_atom": -0.5}, {"order": "spins opposed in all of the Fe–Fe pairs at 3.14 Å, all at 4.91 Å and none at 9.98 Å", "energy_meV_per_magnetic_atom": -0.5}, {"order": "spins opposed in half of the Fe–Fe pairs at 3.14 Å, half at 4.91 Å and half at 9.98 Å", "energy_meV_per_magnetic_atom": -0.4}, {"order": "parallel spins", "energy_meV_per_magnetic_atom": 0}]}, "ground_state": {"method": "r²SCAN+U", "program": "dft", "energy_above_hull_meV_per_atom": 13}, "notes_on_the_results": {"notes": ["By their coarse meshes of k-points, the list's energies can be several meV off.", "The lowest orders that were compared lie within 1 meV per magnetic atom of each other, so in this method the crystal would order only below about 10 K, if at all, unless other pairs of spins couple more strongly.", "Spins are opposed in all of the Fe–Fe pairs at 3.14 Å. The spins form alternating (001) layers, 2.6 Å apart.", "This is the lowest state found from ten collinear starts. The list's distances and energies, per Fe, are from rougher runs with fewer k-points, on the structure relaxed from parallel spins. With the full k-points, and relaxed only where that promised a gain, this state lies 0.5 meV per Fe below parallel spins. Relaxing this order promised next to no gain, so its structure is the one to which the parallel start relaxed. The order that is lowest in the list has no final run to set against this one, so the pattern of the opposed spins is in doubt. The list leaves out further states, from −0.4 up.", "The electrons with a U may settle in several states, and this is the lowest that a search found in this cell."]}}